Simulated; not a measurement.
{"formula": "HfN", "space_group": "Fm-3m", "property": "electron–phonon coupling and superconductivity", "method": {"name": "Harmonic phonons and their coupling to the electrons by linear response in PBEsol, with spin–orbit coupling, and then the isotropic Eliashberg equations, with an assumed μ* of 0.13, the conventional value (arXiv:cond-mat/9604124), which we take at the phonons' root mean square energy", "program": "dft", "known_error": "In our tests on 11 heavy superconductors it gave 0.4 to 3.4 times the measured transition temperatures, and typically 0.8 times."}, "notes": ["The mesh of phonons stands for a supercell 13 Å wide. The electrons' smearing of 0.4 eV, with which the phonons were calculated, can hide a weak charge-density wave.", "Our own script gets the gap at 0 K, which is Δ and not 2Δ, from the isotropic transition by Mitrović's fit, the coherence length from that gap, and the penetration depth from λ and the plasma energy, as means over directions for a crystal without defects.", "It's in PBEsol since the DFT code's linear response in r²SCAN doesn't take spin–orbit coupling.", "The remaining notes are on the crystal's structure and ground state.", "A real form can lie above another if it is made at high pressure or temperature. DFT can also misrank two forms, as r²SCAN puts rutile above anatase, and hcp Co above bcc."], "caution": "Some of these results are doubtful; see the notes after them.", "values": {"electron_phonon_coupling_lambda": 0.72, "lambda_by_the_element_that_moves": {"Hf": 0.48, "N": 0.24}, "three_lowest_branches_share_of_lambda_percent": 67, "most_strongly_coupled_share_of_the_zone_that_gives_half_of_lambda_percent": 38, "superconducting_temperature_K": 7.3, "superconducting_temperature_at_other_mu_star_K": {"0.10": 9.8, "0.16": 5.2}, "superconducting_temperature_anisotropic_K": 7.7, "superconducting_temperature_by_mcmillans_formula_K": 8.4, "superconducting_temperature_by_allen_and_dynes_formula_K": 8.8, "superconducting_gap_meV": 1.1, "gap_spread_percent": 42, "london_penetration_depth_nm": 28, "coherence_length_nm": 120, "sommerfeld_coefficient_with_phonon_enhancement_mJ_per_K2_per_mol_of_formula_units": 2.4, "states_of_both_spins_at_fermi_level_per_eV_per_atom": 0.3, "plasma_energy_eV": 9.2, "root_mean_square_fermi_speed_1e6_m_per_s": 1.11, "coupling_weighted_logarithmic_mean_phonon_energy_meV": 26, "coupling_weighted_root_mean_square_phonon_energy_meV": 39, "lambda_times_mean_square_phonon_energy_meV2": 1100, "phonon_energy_below_which_half_of_lambda_lies_meV": 19, "highest_phonon_energy_meV": 67}, "measured": ["The measured resistivity is 14.2 μΩ cm, at an unstated temperature, on an epitaxial film (quoted by Villamayor et al., arXiv:1808.10614, 2018).", "The measured superconducting critical temperature is 9.18 K (quoted by Das et al., arXiv:2406.03226, 2024).", "A measured resistivity includes scattering by defects, and in a magnet by spins.", "Measured: Sommerfeld coefficient 1.36 mJ/(K²·mol of atoms) (B1, low-temperature specific heat).", "Measured: Sommerfeld coefficient 1.36 mJ/(K²·mol of atoms) (nearly stoichiometric composition).", "Measured on HfN (Fm-3m): plasma energy 8.09 eV (film, 295 K, Drude-Lorentz fit to published optical spectra).", "Measured on HfN (Fm-3m): plasma energy 8.01 eV (film, 295 K, Drude-Lorentz fit to published optical spectra).", "Measured on HfN (Fm-3m): plasma energy 7.3 eV (film, 295 K, Drude-Lorentz fit to published optical spectra).", "Measured: superconducting temperature 6.6 K (cubic, combustion-synthesized powder).", "Measured: superconducting temperature 8.8 K (B1 (NaCl)).", "Measured: superconducting temperature 6.2 K."], "structure": {"cell": {"a": 4.525}, "sites": [["Hf", "4a", 0, 0, 0], ["N", "4b", 0.5, 0.5, 0.5]], "relaxed_in": "r²SCAN", "starting_structure": "a measured one from the Crystallography Open Database"}, "ground_state": {"method": "r²SCAN", "program": "dft", "energy_above_hull_meV_per_atom": 39, "magnetic_order": "none"}, "notes_on_the_results": {"notes": ["The values aren't for the structure given, but for the one to which it relaxes again in PBEsol without spin–orbit coupling, where its volume is 1.6% smaller.", "The anisotropic transition temperature is from equations that let the gap vary over the Fermi surface, and follow the density of states away from the Fermi level. At a quarter of that temperature, the middle 90% of the states at the Fermi level have gaps of 0.88 to 1.38 meV, a spread of 42% of their mean.", "With an eighth of the points on the mesh for the Fermi surface, λ comes out within 1%, and the transition within 0.1 K. The full mesh's density of states is within 3% of the converged one. The phonons' own mesh wasn't refined.", "The remaining notes are on the crystal's structure and ground state.", "The crystal lies 39 meV per atom above another structure of this formula, one from OQMD in space group P6_3/mmc."]}, "run_times": {"this_property": ["PBEsol single point (2 atoms, 7×7×7 k-mesh): 1 s on 4 vCPUs (AMD EPYC).", "PBEsol relaxation, 2 runs (2 atoms): 12 s (21×21×21 k-mesh, 3 steps) and 13 s (16×16×16 k-mesh, 5 steps) on 4 vCPUs (AMD EPYC).", "PBEsol+SOC DFPT electron–phonon coupling with its ground state, Boltzmann resistivity and Eliashberg equations (2 atoms, 12×12×12 k-mesh, 4×4×4 q-mesh, 30×30×30 fine k- and q-mesh): 8.0 min on 60 vCPUs (AMD EPYC).", "Together these used 8.0 vCPU-hours."]}}